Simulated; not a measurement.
{"formula": "Pd8SbP2", "space_group": "C2/m", "property": "optical response and colour of a metal", "method": {"name": "r²SCAN", "program": "dft", "known_error": "In our tests on 21 metals, its reflectance near 633 nm missed the measured one by 4 percentage points in the median, but by 19 to 28 in copper, TiN and AuAl₂, and in an earlier test by 38 in VN."}, "notes": ["The spectrum is that of independent particles, without local fields or spin–orbit coupling. The free electrons' damping isn't calculated, but taken as 0.1 eV. The transitions between bands are smeared by 0.1 eV, and their lifetimes, which would smooth peaks and dips, are left out.", "A reflectance is a flat surface's at normal incidence, and the colour is that of its mirror reflection in daylight. They and ε are means over polarisations. The film is free-standing and has that mean ε, and the sunlight is AM1.5G. The sphere is far smaller than the wavelength, and a value for a range is a mean over photon energy.", "The lowest plasmon is taken as the first energy at which ε₁ rises through zero with an ε₂ under 2, or under 5 if that zero is sharp. The strongest peak of energy loss can lie far higher. Over 8 eV ε₁ often grazes zero, so the plasmon can be many eV wide, and another zero could have counted. Its energy hasn't been tested against measurement."], "structure": {"cell": {"a": 14.658, "b": 4.014, "c": 6.238, "beta": 113.79}, "sites": [["Pd", "4i", 0.0948, 0, 0.481], ["Pd", "4i", 0.1818, 0, 0.9757], ["Pd", "4i", 0.3091, 0, 0.6834], ["Pd", "4i", 0.4602, 0, 0.2361], ["Sb", "2a", 0, 0, 0], ["P", "4i", 0.3194, 0, 0.3228]], "relaxed_in": "r²SCAN", "starting_structure": "a calculated one from the Alexandria database"}, "values": {"unscreened_plasma_energy_of_free_electrons_eV": 4.11, "least_unscreened_plasma_energy_over_polarisations_eV": 3.72, "polarisation_of_plasmon_and_onset": "in the direction in which the crystal conducts best", "lowest_plasmon_eV": 16.16, "interband_onset_eV": null, "reflectance_percent": {"450 nm": 44, "550 nm": 53, "633 nm": 60, "650 nm": 60}, "permittivity_at_633_nm": {"ε1": -6.2, "ε2": 17}, "interband_ε2": {"0.5 eV": 62, "0.75 eV": 46, "1 eV": 32, "1.25 eV": 28, "1.5 eV": 26, "2 eV": 16, "3 eV": 11, "5 eV": 6.8}, "plasmonic_quality_−ε1/ε2_at_633_nm": 0.36, "colour_CIELAB": {"L*": 78, "a*": 2, "b*": 10, "C*": 10}, "sunlight_absorbed_by_an_opaque_piece_percent": 41, "daylight_through_a_10_nm_film_percent": 31, "width_of_hyperbolic_range_eV": 0.0, "absorption_of_a_small_sphere_in_water_um2_per_um3": {"400 to 700 nm": 20, "700 to 1350 nm": 5.2}, "mean_interband_ε2_from_800_to_2500_nm": 36}, "ground_state": {"method": "r²SCAN", "program": "dft", "energy_above_hull_meV_per_atom": 26, "magnetic_order": "none"}, "notes_on_the_results": {"notes": ["The free electrons' plasma energy is 4.11 eV (4.4 along b, 4.1 along c and 3.7 perpendicular to the bc plane). The plasmon is given for light polarised in the direction in which the crystal conducts best. That polarisation's ε₁ first rises through zero at 2.69 eV, but with an ε₂ of 9.5 that is too damped to count as a plasmon. The lowest zero that is sharp, or has little loss, is the plasmon at 16.16 eV.", "For light polarised in the direction in which the crystal conducts best, the ε₂ of the transitions between bands is already over 1 at 0.3 eV, the lowest energy that is looked at, so no onset is given. A clear window, in which it stays under 1 just above the plasmon, is looked for only where the plasmon lies under 5 eV.", "The absorption of a small sphere of it in water has no strong, clear peak between 0.5 and 5 eV, but rises to 64 μm² per μm³ by 5 eV. The sphere's plasmon needs ε₁ near −3.5 and a small ε₂.", "From 3.19 eV to 5.10 eV, ε₁ is negative for one polarisation and positive for another, and that is the widest of several such stretches. But to count as hyperbolic it has to be larger in size than ε₂ in both, and no such range is 0.05 eV wide. Within that stretch it comes nearest at 4.36 eV, where ε is −1.7 + 8.2i at 27° from a and 0.70 + 8.1i along b.", "The remaining notes are on the crystal's structure and ground state.", "Another structure of this formula, one from Alexandria in space group C2/m too but with its atoms arranged differently, lies 20 meV per atom below the crystal."]}, "run_times": {"this_property": ["r²SCAN single point with independent-particle optics (11 atoms, 384 k-points, 178 bands, k·p interpolation between the k-points): 94 s on 16 vCPUs (Intel Xeon)."]}}